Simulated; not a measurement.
{"formula": "Ca2ScPd5Zn2", "space_group": "P4/mbm", "property": "plasma frequency and Fermi velocity", "method": {"name": "r²SCAN", "program": "The DFT code and BoltzTraP2 26.3.1", "known_error": "In our tests on 28 metals, its plasma frequencies missed the measured ones by 13% in the median and were mostly too high, most of all in the magnets Fe and FeSn, at 1.7 and 2.6 times the measured."}, "notes": ["BoltzTraP2 interpolated the bands from 1008 irreducible k-points. The sums over the Fermi surface are at 300 K, without spin–orbit coupling. The plasma frequency is Drude's, unscreened. All electrons are taken to have one mean free path λ, which isn't calculated. Correlations that make electrons heavier are left out."], "structure": {"cell": {"a": 9.928, "c": 3.648}, "sites": [["Ca", "4g", 0.1742, 0.6742, 0], ["Sc", "2a", 0, 0, 0], ["Pd", "2c", 0, 0.5, 0.5], ["Pd", "8j", 0.0669, 0.2051, 0.5], ["Zn", "4g", 0.3768, 0.8768, 0]], "relaxed_in": "r²SCAN", "starting_structure": "a calculated one from the Alexandria database"}, "values": {"plasma_frequency_eV": 3.9, "rms_fermi_velocity_1e5_m_per_s": 5.46, "resistivity_times_mean_free_path_1e-16_ohm_m2": 18.8, "lowest_plasma_frequency_eV": 3.3, "highest_plasma_frequency_eV": 4.89, "resistivity_times_mean_free_path_along_best_axis_1e-16_ohm_m2": 12.9, "resistivity_times_mean_free_path_along_worst_axis_1e-16_ohm_m2": 24.4}, "ground_state": {"method": "r²SCAN", "program": "dft", "energy_above_hull_meV_per_atom": 64, "magnetic_order": "none"}, "notes_on_the_results": {"notes": ["The plasma frequency is 3.30 eV in the ab plane and 4.89 along c, with a root mean square of 3.90. On their own k-mesh, these sums have 0.35 states per eV and atom at the Fermi level.", "The resistivity times λ is 24.4 × 10⁻¹⁶ Ω m² in the ab plane and 12.9 along c, with a harmonic mean of 18.8."]}, "run_times": {"this_property": ["r²SCAN single point with band energies, 10 runs (20 atoms, 126 k-points): from 18 s (bands at 36 k-points) to 1.8 min (bands at 320 k-points) on 16 vCPUs, summing to 11 min.", "BoltzTraP2, band interpolation and Boltzmann transport, 5 runs (20 atoms, 12 bands): from 3 s (36 irreducible k-points) to 11 s (1,008 irreducible k-points) on 4 vCPUs (Intel Xeon), summing to 29 s.", "Together these used 3.0 vCPU-hours."]}}